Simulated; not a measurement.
{"formula": "Au5InGe", "space_group": "P4/mmm", "property": "band gap", "method": {"name": "HSE06, without phonons or spin–orbit coupling", "program": "dft", "known_error": "In our tests HSE06 closed several narrow gaps, of up to 0.3 eV, and an optical one of 0.75 eV. A zero can also be false where the real crystal has a lower symmetry."}, "structure": {"cell": {"a": 4.368, "c": 6.903}, "sites": [["Au", "1a", 0, 0, 0], ["Au", "4i", 0, 0.5, 0.2827], ["In", "1c", 0.5, 0.5, 0], ["Ge", "1b", 0, 0, 0.5]], "relaxed_in": "r²SCAN", "starting_structure": "a calculated one from the Alexandria database"}, "values": {"band_gap_eV": 0.0, "band_gap_with_spin_orbit_eV": null}, "ground_state": {"method": "r²SCAN", "program": "dft", "energy_above_hull_meV_per_atom": 63, "band_gap_eV": 0.0, "band_gap_with_spin_orbit_eV": 0.0, "magnetic_order": "none"}, "notes_on_the_results": {"notes": ["HSE06 with spin–orbit coupling wasn't run, since so plain a metal would have no gap with it either."]}, "run_times": {"this_property": ["HSE06 single point with band energies (7 atoms, 108 k-points, bands at 5 k-points): 17 s on 16 vCPUs (AMD EPYC)."]}}